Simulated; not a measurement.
{"formula": "Mg3HfZn4", "space_group": "I4/mmm", "property": "Bader charges", "method": {"name": "r²SCAN, with Bader's analysis of the density", "program": "our DFT code", "known_error": "In our tests on over 100 crystals, our DFT code's and VASP's mean charges of an element differed by 0.01 e in the median, and by about 0.3 e at most, in perchlorates, where our DFT code's match a calculation with all the electrons."}, "notes": ["A Bader charge is not an oxidation state: in a salt it's usually smaller, and in an alloy it also counts how the atoms share the space.", "Our own script averages the atoms' charges, and gives any maximum of the density on a bond between two like atoms of a non-metal or metalloid to those atoms.", "Electrons between the atoms, as in an electride, count as an atom's unless the density has a maximum there.", "The values leave out spin–orbit coupling."], "values": {"mean_charges_e": {"Mg": 1.54, "Hf": 1.07, "Zn": -1.42}, "mean_basin_volumes_Å3": {"Mg": 6.3, "Hf": 17.5, "Zn": 25.5}}, "structure": {"cell": {"a": 4.434, "c": 14.078}, "sites": [["Mg", "2a", 0, 0, 0], ["Mg", "4e", 0, 0, 0.2572], ["Hf", "2b", 0, 0, 0.5], ["Zn", "8g", 0, 0.5, 0.1242]], "relaxed_in": "r²SCAN", "starting_structure": "a calculated one from the Alexandria database"}, "ground_state": {"method": "r²SCAN", "program": "our DFT code", "energy_above_hull_meV_per_atom": 60, "magnetic_order": "none"}, "run_times": {"this_property": ["Our DFT code, r²SCAN single point with Bader charges (8 atoms, 800 k-points): 32 s on 4 vCPUs (Intel Xeon)."]}}